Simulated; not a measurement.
{"formula": "Mg3Au4Zn7", "space_group": "C2/m", "property": "orbital make-up of the electronic states", "method": {"name": "r²SCAN, with Löwdin's projections of the states", "program": "our DFT code", "known_error": "In our tests on 61 crystals, our DFT code and VASP agreed within 0.05 eV on a centre and 1 point on a share nine times in ten, but another choice of orbitals often changes a share by 10 to 60% of itself, and typically moves a centre by 0.1 eV, or by 0.3 for an early metal's d and 0.7 for a metal's p."}, "notes": ["Our DFT code projects the states on free atoms' orbitals, made orthogonal by Löwdin's method, and our own script averages over energy, so counts and shares are approximate.", "A shell's centre is the mean energy of the middle 80% of its filled states, over all its element's atoms, and its marks are the means around their 10% and 90% points. Its count includes its share of the bonds, so a formally empty shell has one too.", "In our tests against measurement (in arXiv:1505.05245 and arXiv:2007.11150), r²SCAN put the d states of Zn and Cd 1.6 to 3.2 eV too high.", "Energies are from the Fermi level, and states are counted down to −12 eV, or −17 for Zn 3d. A shell may have gaps between its marks, so its centre is a mean and needn't be a level. Weight in a distant band can pull a mark far out, and the centre too.", "Densities of states are of both spins, and are converged to about 5%, except beside narrow peaks and in dips. Those at the Fermi level are averaged over about 0.1 eV, so beside a steep edge they take in its tail.", "These states are calculated without spin–orbit coupling, which would split Au 5d."], "caution": "Some of these results are doubtful; see the notes after them.", "structure": {"cell": {"a": 13.242, "b": 4.189, "c": 10.407, "beta": 127.46}, "sites": [["Mg", "2a", 0, 0, 0], ["Mg", "4i", 0.2916, 0, 0.244], ["Au", "4i", 0.0809, 0, 0.8031], ["Au", "4i", 0.3517, 0, 0.767], ["Zn", "2c", 0, 0, 0.5], ["Zn", "4i", 0.1828, 0, 0.4206], ["Zn", "4i", 0.3391, 0, 0.006], ["Zn", "4i", 0.449, 0, 0.6015]], "relaxed_in": "r²SCAN", "starting_structure": "a calculated one from the Alexandria database"}, "values": {"filled_shells": {"Au 5d": {"electrons_per_atom": 9.8, "centre_eV": -5.2, "lower_mark_eV": -6.8, "upper_mark_eV": -4.2}, "Zn 3d": {"electrons_per_atom": 10.0, "centre_eV": -7.82, "lower_mark_eV": -8.4, "upper_mark_eV": -7.1}}, "states_at_the_fermi_level_per_eV_per_atom": 0.23, "mean_states_per_eV_per_atom_in_ranges_from_the_fermi_level": {"−1.5 to 0 eV": 0.28, "−0.3 to 0 eV": 0.23, "0 to 0.3 eV": 0.23, "0 to 1.5 eV": 0.23}, "shares_at_the_fermi_level_percent": {"Au 5d": 4, "Zn 3d": 1, "the rest": 95}, "states_at_the_fermi_level_per_eV_per_atom_of_its_element": {"Au 5d": 0.036, "Zn 3d": 0.005}}, "ground_state": {"method": "r²SCAN", "program": "our DFT code", "energy_above_hull_meV_per_atom": 24, "magnetic_order": "none"}, "notes_on_the_results": {"notes": ["Within 1.5 eV of the Fermi level the density of states, per eV and atom and averaged over about 0.1 eV, is highest (0.31) at −1.45 eV. Within 1.5 eV of the Fermi level it is lowest (0.21) at the upper end of that range.", "The rest of the states lies in shells that aren't named, such as most elements' outer s, or in no orbital, as between the atoms. At the Fermi level it is so large that the named shells are a poor description. Most metals' empty p shells aren't projected on, so their neighbours' counts and shares take in part of that weight."]}, "run_times": {"this_property": ["Our DFT code, r²SCAN single point with density of states (14 atoms, 9×9×9 k-mesh, 17×17×17 k-mesh for the density of states): 2.9 min on 16 vCPUs (AMD EPYC)."]}}